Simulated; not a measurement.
{"formula": "MnCo2", "space_group": "I4/mmm", "property": "plasma frequency and Fermi velocity", "method": {"name": "r²SCAN", "program": "The DFT code and BoltzTraP2 26.3.1", "known_error": "In our tests on 28 metals, its plasma frequencies missed the measured ones by 13% in the median and were mostly too high, most of all in the magnets Fe and FeSn, at 1.7 and 2.6 times the measured."}, "notes": ["BoltzTraP2 interpolated the bands from 525 irreducible k-points. The sums over the Fermi surface are at 300 K, without spin–orbit coupling. The plasma frequency is Drude's, unscreened. All electrons are taken to have one mean free path λ, which isn't calculated. Correlations that make electrons heavier are left out.", "These are the figures of the magnetic order that is given, and can change much with that order.", "The remaining notes are on the crystal's structure and ground state.", "r²SCAN puts the magnetic metals Cr, Fe and Co too low in energy beside many of their compounds, so one that has been made can seem unstable, most of all where that element is among its competing phases.", "r²SCAN can give a metal moments that are too large, or that the real one lacks, and can choose the wrong order.", "r²SCAN's large moments on Mn made several metals' volumes over 5% too large in our tests."], "caution": "The crystal's structure or ground state is in some doubt; see the notes after the results.", "values": {"plasma_frequency_eV": 5.35, "rms_fermi_velocity_1e5_m_per_s": 6.2, "resistivity_times_mean_free_path_1e-16_ohm_m2": 12.9, "lowest_plasma_frequency_eV": 5.16, "highest_plasma_frequency_eV": 5.72, "resistivity_times_mean_free_path_along_best_axis_1e-16_ohm_m2": 12.4, "resistivity_times_mean_free_path_along_worst_axis_1e-16_ohm_m2": 13.1, "spin_polarisation_of_current_percent": 77}, "structure": {"cell": {"a": 2.853, "c": 8.674}, "sites": [["Mn", "2a", 0, 0, 0], ["Co", "4e", 0, 0, 0.3243]], "relaxed_in": "r²SCAN", "starting_structure": "a calculated one from the Alexandria database"}, "ground_state": {"method": "r²SCAN", "program": "dft", "energy_above_hull_meV_per_atom": 13, "magnetic_order": "ferromagnetic"}, "notes_on_the_results": {"notes": ["The plasma frequency is 5.16 eV in the ab plane and 5.72 along c, with a root mean square of 5.35.", "The resistivity times λ is 13.1 × 10⁻¹⁶ Ω m² in the ab plane and 12.4 along c, with a harmonic mean of 12.9.", "The mean plasma frequency is 5.03 eV for the majority spin and 1.82 eV for the minority spin, which add in squares. In these sums the two spins have 0.13 and 0.21 states per eV and atom, with root-mean-square velocities of 9.43 and 2.68 × 10⁵ m/s. With one relaxation time, the current's spin polarisation is 77%, in favour of the majority spin.", "The remaining notes are on the crystal's structure and ground state.", "The crystal's relaxation moved far from the starting structure.", "The crystal's relaxation began in space group Immm with 3 atoms in the primitive cell, and ended within 0.03 Å of the higher symmetry of space group I4/mmm.", "The crystal lies 13 meV per atom above another structure of this formula, one from our own calculations in space group Cmmm."]}, "run_times": {"this_property": ["r²SCAN single point with band energies, 2 runs (3 atoms, 6,561 k-points, spin-polarised): 23 s (bands at 187 k-points) and 25 s (bands at 320 k-points) on 4 vCPUs (AMD EPYC).", "r²SCAN single point with band energies (3 atoms, 6,561 k-points, bands at 525 k-points, spin-polarised): 15 s on 16 vCPUs (AMD EPYC).", "BoltzTraP2, band interpolation and Boltzmann transport, 2 runs (3 atoms): 17 s (8 bands, 187 irreducible k-points) and 17 s (7 bands, 525 irreducible k-points) on 4 vCPUs (AMD EPYC).", "Together these used 9.5 vCPU-minutes."]}}